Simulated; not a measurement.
{"formula": "Mg4Pd2In3", "space_group": "C2/m", "property": "optical response and colour of a metal", "method": {"name": "r²SCAN", "program": "dft", "known_error": "In our tests on 21 metals, its reflectance near 633 nm missed the measured one by 4 percentage points in the median, but by 19 to 28 in copper, TiN and AuAl₂, and in an earlier test by 38 in VN."}, "notes": ["The spectrum is that of independent particles, without local fields or spin–orbit coupling. The free electrons' damping isn't calculated, but taken as 0.1 eV. The transitions between bands are smeared by 0.1 eV, and their lifetimes, which would smooth peaks and dips, are left out.", "A reflectance is a flat surface's at normal incidence, and the colour is that of its mirror reflection in daylight. They and ε are means over polarisations. The film is free-standing and has that mean ε, and the sunlight is AM1.5G. The sphere is far smaller than the wavelength, and a value for a range is a mean over photon energy.", "The lowest plasmon is taken as the first energy at which ε₁ rises through zero with an ε₂ under 2, or under 5 if that zero is sharp. The strongest peak of energy loss can lie far higher. Over 8 eV ε₁ often grazes zero, so the plasmon can be many eV wide, and another zero could have counted. Its energy hasn't been tested against measurement."], "values": {"unscreened_plasma_energy_of_free_electrons_eV": 5.34, "least_unscreened_plasma_energy_over_polarisations_eV": 4.54, "polarisation_of_plasmon_and_onset": "in the direction in which the crystal conducts best", "lowest_plasmon_eV": 12.14, "interband_onset_eV": null, "reflectance_percent": {"450 nm": 65, "550 nm": 65, "633 nm": 68, "650 nm": 68}, "permittivity_at_633_nm": {"ε1": -13, "ε2": 20}, "interband_ε2": {"0.5 eV": 86, "0.75 eV": 58, "1 eV": 40, "1.25 eV": 29, "1.5 eV": 28, "2 eV": 19, "3 eV": 11, "5 eV": 3.7}, "plasmonic_quality_−ε1/ε2_at_633_nm": 0.62, "colour_CIELAB": {"L*": 85, "a*": 2, "b*": 0, "C*": 2}, "sunlight_absorbed_by_an_opaque_piece_percent": 30, "daylight_through_a_10_nm_film_percent": 23, "width_of_hyperbolic_range_eV": 0.0, "absorption_of_a_small_sphere_in_water_um2_per_um3": {"400 to 700 nm": 15, "700 to 1350 nm": 4.0}, "mean_interband_ε2_from_800_to_2500_nm": 45}, "structure": {"cell": {"a": 13.978, "b": 4.596, "c": 5.718, "beta": 99.91}, "sites": [["Mg", "4i", 0.2151, 0, 0.1761], ["Mg", "4i", 0.4134, 0, 0.6379], ["Pd", "4i", 0.4011, 0, 0.1075], ["In", "2a", 0, 0, 0], ["In", "4i", 0.1506, 0, 0.657]], "relaxed_in": "r²SCAN", "starting_structure": "a calculated one from the Alexandria database"}, "ground_state": {"method": "r²SCAN", "program": "dft", "energy_above_hull_meV_per_atom": 5, "magnetic_order": "none"}, "notes_on_the_results": {"notes": ["The free electrons' plasma energy is 5.34 eV (5.9 along b, 5.5 at 47° from a and 4.5 at 37° from c). The plasmon is given for light polarised in the direction in which the crystal conducts best. With the transitions between bands, the lowest plasmon lies at 12.14 eV, where that polarisation's ε₁ rises through zero and ε₂, with the free electrons' part, is 0.59.", "For light polarised in the direction in which the crystal conducts best, the ε₂ of the transitions between bands is already over 1 at 0.3 eV, the lowest energy that is looked at, so no onset is given. A clear window, in which it stays under 1 just above the plasmon, is looked for only where the plasmon lies under 5 eV.", "At 633 nm, by axis, ε is −19 + 17i at 33° from c, −10 + 25i at 24° from a and −9.3 + 19i along b. Depending on the polarisation, the reflectance runs from 64 to 75%, a contrast of 11 points.", "The absorption of a small sphere of it in water has no strong, clear peak between 0.5 and 5 eV, but rises to 140 μm² per μm³ by 5 eV. The sphere's plasmon needs ε₁ near −3.5 and a small ε₂."]}, "run_times": {"this_property": ["r²SCAN single point with independent-particle optics (9 atoms, 384 k-points, 122 bands, k·p interpolation between the k-points): 44 s on 16 vCPUs (AMD EPYC)."]}}